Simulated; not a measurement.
{"formula": "LuMn2O5", "space_group": "Pbam", "property": "altermagnetism and spin splitting", "method": {"name": "r²SCAN+U (U = 1.7 eV on Mn)", "program": "dft", "known_error": "Its classing of a given order agreed with a second analysis for all 137 antiferromagnets in our tests, so it is as sure as the calculated order and structure."}, "notes": ["These values belong to the calculated collinear order, which may well not be the real one, and another order would have others.", "The remaining notes are on the crystal's structure and ground state.", "In our tests on oxides, the gap in r²SCAN with a U missed measured ones by 0.5 eV on average, and was about as often too wide as too narrow.", "r²SCAN+U can choose the wrong magnetic order, or give one to a crystal that really has none."], "structure": {"cell": {"a": 7.155, "b": 8.408, "c": 5.67}, "sites": [["Lu", "4g", 0.1357, 0.3299, 0], ["Mn", "4e", 0, 0, 0.2535], ["Mn", "4h", 0.0863, 0.652, 0.5], ["O", "4f", 0, 0.5, 0.2682], ["O", "4g", 0.1643, 0.0588, 0], ["O", "4h", 0.1501, 0.071, 0.5], ["O", "8i", 0.1102, 0.7942, 0.2397]], "relaxed_in": "r²SCAN+U (U = 1.7 eV on Mn)", "starting_structure": "a measured one from the Crystallography Open Database"}, "values": {"is_altermagnet": false, "largest_spin_moment_within_a_sphere_μB": 3.27, "best_other_order_less_best_altermagnet_meV_per_magnetic_atom": -4.5}, "ground_state": {"method": "r²SCAN+U", "program": "dft", "energy_above_hull_meV_per_atom": 0, "magnetic_order": "antiferromagnetic"}, "notes_on_the_results": {"notes": ["In the calculated order, spins are parallel out to 2.80 Å, and opposed in all of the Mn2–Mn2 pairs at 2.84 Å and in none of the Mn1–Mn1 pairs at 2.87 Å. An element's sites are numbered as they come in the structure. The real crystal's pattern can be another.", "It isn't an altermagnet, since a translation takes one spin's atoms to the other's, which makes the two spins' bands the same at every k-point. Of the orders that were searched, the best altermagnet lies 4.5 meV per Mn higher. That compares the best order of each sort on the structure and k-points of the search's rougher runs, and so leaves out what each gains by relaxing."]}}